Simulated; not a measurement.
{"material": "A free film of wurtzite (P6₃mc) GaN with (0001) faces, 6 layers of cations thick, in a 2×2 cell, at its crystal's own lattice, with 2 × (Cl⁻ added on the polarisation's positive face and H⁺ added on its negative one) in the cell", "series": ["A free film of a compound in the phase wurtzite (P6₃mc) with (0001) faces, 6 layers of cations thick, in a 2×2 cell, at its crystal's own lattice, with 2 × (Cl⁻ added on the polarisation's positive face and H⁺ added on its negative one) in the cell. What changes is the compound.", "A free film of wurtzite (P6₃mc) GaN with (0001) faces, 6 layers of cations thick, in a 2×2 cell, at its crystal's own lattice. What changes is what cancels the polarisation's bound charge.", "A free film of wurtzite (P6₃mc) GaN with (0001) faces, 6 layers of cations thick, in a 2×2 cell, at its crystal's own lattice, with n × (Cl⁻ added on the polarisation's positive face and H⁺ added on its negative one) in the cell. What changes is the number n."], "method": "Plane-wave PAW DFT in VASP 6.6.1, with static nuclei and a 600 eV cutoff, on a neutral periodic film of Ga24N24Cl2H2 with 14 Å of vacuum and a dipole correction. It was cut from the crystal's r²SCAN+rVV10 structure (indexed on a cell of 3.185, 3.185 and 5.188 Å at 90.0°, 90.0° and 120.0°), with a face of 6.369 × 6.369 Å at 60.0°. Energies are on a 3×3 k-mesh. There is no vibrational energy, substrate or electrode. The learned potential PET-MAD, with an electrostatic term of ours, relaxed 798 arrangements of a face on 1 cut of the crystal, with the inside held, and then 26 whole films. It also relaxed 2 starts made from the forms that like films take at another thickness or strain, in a smaller cell or in a like compound. With steps from PET-MAD, r²SCAN+rVV10 relaxed 3 structures, and this is the lowest that keeps the phase. The others ended +0.00 and +0.00 eV from it. No larger cell was searched, and no other phase unless this film or a like one fell into it. Its cations were cut only as they can be in the face's smallest cell. Every atom was free, with no symmetry. The other functionals' values are single points on that structure and on its crystal's. By our own marks, a film keeps its phase if at most a twentieth of its middle layers' bonds break, as few are new, and as vectors they lie within 0.28 Å of the crystal's on average. A bond that moves by over 1.2 Å counts as broken.", "known_errors": ["We have no measured energy for this sort of ending.", "The crystals' ionisation energies in HSE06, one-shot or self-consistent, against 9 from photoemission on oxides and GaN: 7% off on average (our mark is 10%), and 3 are too large in size; the changes between them are 71% off (mark 50%), and 24 of 27 go the right way. This missed our marks.", "A search with twice the effort, from another seed, found a lower form, by over 0.02 J/m², in 3 of 34 films with an ending or moved ions that keep their phase. The largest gain was 0.09 J/m², or 8% of their mean surface energy.", "The records give the forms so found, but a film with no such start may have missed as much.", "With hydrogen on the faces, the levels depend on which of several nearly tied arrangements is lowest. In 33 of our first 94 watered films with several forms, those within 0.1 eV of each other differed by over 0.5 eV in the vacuum's step, and by up to 1.9 eV, or 30% of an ionisation energy.", "In PBEsol, Quantum ESPRESSO's energies for each area differ from VASP's by 1.1% on average, in 82 of our bare films.", "On average over the 22 of our bare GaN films that had both, one-shot HSE06 differs from self-consistent HSE06 by 0.2% in the energy for each area, +0.15 eV (+2.4%) in the ionisation energy and -0.00 eV (-0.1%) in the gap."], "doubts": ["Some of these results are doubtful; see the notes after them."], "thickness_at_the_crystal's_density_nm": 1.56, "r²SCAN+rVV10_phase": "Of the 48 bonds that its middle has as cut, it has broken 0, and it has made 0 new. As vectors they lie 0.09 Å from the crystal's. The coordination there is 3.9. So it keeps its phase.", "energies": {"about": "The film's energy over that of its crystal and the gases, for the area of its two faces, so it's their mean. The cell takes up 2 HCl, as free molecules at 0 K.", "excess_energy_J_per_m2": {"r²SCAN+rVV10": 0.932, "r²SCAN": 0.793, "PBEsol": 0.739, "LDA": 0.745, "spread_as_percent_of_the_main_value": 21}, "the_compound's_usual_phase": "wurtzite (P6₃mc)", "the_film's_energy_over_that_phase's_crystal_and_the_gases_meV_per_cation": {"r²SCAN+rVV10": 170.3, "r²SCAN": 145.0, "PBEsol": 135.0, "LDA": 136.1}, "energy_of_the_change_from_the_bare_film_eV": {"for": "each pair of charges", "r²SCAN+rVV10": -5.645, "r²SCAN": -5.489, "PBEsol": -5.143, "LDA": -5.433, "methods_agree_on_the_sign": "yes"}}, "r²SCAN+rVV10_stress": {"about": "The film's stress beyond its crystal's, as the mean of its two faces. It's positive where a face would shrink, and x is along the cell's first axis.", "excess_stress_N_per_m": {"xx": -2.26, "yy": -2.21, "xy": 0.0}}, "r²SCAN+rVV10_polarisation": {"the_crystal's_bound_charge_by_formal_charges": "2.96 e on each face of the cell (135 μC/cm²), positive on the top", "opposite_charge_of_the_moved_ions_e": 2, "cations'_mean_shift_against_the_anions_along_x_y_and_the_normal_A": {"in_the_crystal": [0.0, 0.0, 0.64], "in_the_film's_middle": [0.0, 0.0, 0.544]}, "about_that_shift": "The film's is the crystal's, plus the mean change in each middle cation's offset from the centre of the 5 anions that are its nearest in the unstrained crystal.", "that_shift_in_the_middle_along_the_crystal's_as_percent_of_it": 85}, "levels_eV": {"the_top's_vacuum_over_the_bottom's": {"r²SCAN+rVV10": -1.21, "r²SCAN": -1.21, "PBEsol": -0.96, "LDA": -1.01}, "a_triplet's_energy_over_this_state_in_r²SCAN+rVV10": "about 2.1. "}, "r²SCAN+rVV10_structure": {"about": "Coordinations are Hoppe's effective ones, with their weighted bond lengths. An anion's charge is Bader's, with its hydrogens'. A face's anions are those down to 1.2 Å under its outer layer of cations.", "space_group_within_0.05_A": "Cm", "its_cut_leaves_two_like_faces": false, "the_crystal": {"coordination": 4.0, "bond_A": 1.949, "bader_charge_e": 1.62, "anions": ["8 N on 4 cations at 1.95 Å, -1.62 e"]}, "layers_of_cations_from_the_top": {"coordination": [3.6, 3.8, 3.9, 3.9, 3.9, 3.8], "bond_A": [1.977, 1.933, 1.939, 1.939, 1.939, 1.922], "bader_charge_e": [1.6, 1.62, 1.63, 1.63, 1.63, 1.64]}, "spacings_between_them_A": [2.599, 2.579, 2.577, 2.577, 2.582], "their_changes_from_the_crystal's_percent": [0.2, -0.6, -0.7, -0.6, -0.5], "each_face's_anions_and_any_foreign_ones_inside": {"top": ["1 Cl on 1 cation at 2.19 Å, -0.64 e", "1 Cl on 3 cations at 2.58 Å, -0.62 e", "4 N on 4 cations at 1.96 Å, -1.59 e"], "bottom": ["2 N on 3 cations at 1.86 Å, -1.56 e", "2 NH on 3 cations at 1.95 Å, -1.08 e"]}, "cell_A": [[6.369, 0.0, 0.0], [3.185, 5.516, 0.0], [0.0, 0.0, 30.7]], "fractional_positions": {"Cl": "0.3325 0.3358 0.7717; 0.9980 0.0021 0.7603", "Ga": "0.3324 0.3351 0.7004; 0.8387 0.8415 0.6990; 0.3198 0.8414 0.6990; 0.8386 0.3226 0.6989; 0.6657 0.6684 0.6150; 0.1670 0.6659 0.6146; 0.1671 0.1698 0.6145; 0.6629 0.1698 0.6145; 0.3329 0.8346 0.5307; 0.8323 0.8346 0.5307; 0.8320 0.3358 0.5307; 0.3322 0.3354 0.5304; 0.6665 0.1671 0.4470; 0.1660 0.1671 0.4470; 0.1650 0.6696 0.4465; 0.6652 0.6692 0.4464; 0.3316 0.3363 0.3637; 0.8316 0.3363 0.3637; 0.3329 0.8338 0.3618; 0.8329 0.8338 0.3618; 0.1699 0.1597 0.2794; 0.6698 0.1598 0.2794; 0.1601 0.6793 0.2779; 0.6601 0.6793 0.2779", "N": "0.6657 0.6685 0.6908; 0.1677 0.6645 0.6796; 0.1676 0.1704 0.6796; 0.6617 0.1704 0.6796; 0.3337 0.8344 0.5974; 0.8317 0.3365 0.5974; 0.8317 0.8344 0.5974; 0.3322 0.3353 0.5956; 0.6665 0.1679 0.5131; 0.1654 0.1679 0.5130; 0.1653 0.6693 0.5128; 0.6656 0.6685 0.5127; 0.3326 0.3344 0.4295; 0.8326 0.3345 0.4293; 0.8320 0.8355 0.4286; 0.3321 0.8355 0.4286; 0.1669 0.6657 0.3452; 0.6669 0.6657 0.3452; 0.6642 0.1711 0.3448; 0.1643 0.1711 0.3448; 0.3321 0.8354 0.2634; 0.8321 0.8354 0.2634; 0.8315 0.3364 0.2616; 0.3315 0.3364 0.2616", "H": "0.8337 0.3321 0.2283; 0.3336 0.3322 0.2283"}}, "notes_on_the_results": {"doubts": ["The gap of the film is closed in r²SCAN+rVV10, so electrons may have moved between its faces or into empty states. Its k-mesh is then too coarse, so its energies and the vacuum's step are unsure, and no band edge is given.", "By formal charges, the crystal's polarisation and any moved ions leave over 11 μC/cm² on each face. So its energy and stress include those of the field and the changed polarisation throughout it, and aren't its faces' own."]}, "run_times": ["a crystal's r²SCAN+rVV10 relaxation in VASP, with steps from PET-MAD (4 atoms): 391 s on 8 vCPUs (AMD EPYC).", "a search of the faces with the learned potential PET-MAD, 5 runs (12 to 52 atoms): 56 to 256 s each on 16 vCPUs (Intel Xeon).", "a film's r²SCAN+rVV10 relaxation in VASP, with steps from PET-MAD, 7 runs (52 atoms): 841 to 3,249 s each on 32 vCPUs (AMD EPYC, Intel Xeon).", "relaxations with the learned potential PET-MAD, 3 runs (12 to 52 atoms): 24 to 35 s each on 8 vCPUs (AMD EPYC, Intel Xeon).", "a film's single points in VASP, in r²SCAN+rVV10, r²SCAN, PBEsol and the LDA, with Bader's charges by critic2 (52 atoms): 2,088 s on 32 vCPUs (AMD EPYC).", "a film's r²SCAN+rVV10 single point in VASP, as a triplet (52 atoms): 1,076 s on 32 vCPUs (AMD EPYC).", "a crystal's single points in VASP, in r²SCAN+rVV10, r²SCAN, PBEsol and the LDA, with Bader's charges by critic2 (16 atoms): 402 s on 16 vCPUs (AMD EPYC).", "a crystal's single points in VASP, in r²SCAN+rVV10, r²SCAN, PBEsol and the LDA, with Bader's charges by critic2, 2 runs (4 atoms): 160 to 286 s each on 8 vCPUs (AMD EPYC).", "a film's r²SCAN+rVV10 relaxation in VASP, with steps from PET-MAD, 3 runs (12 atoms): 466 to 2,249 s each on 8 vCPUs (AMD EPYC, Intel Xeon).", "a film's single points in VASP, in r²SCAN+rVV10, r²SCAN, PBEsol and the LDA, with Bader's charges by critic2 (12 atoms): 1,601 s on 8 vCPUs (AMD EPYC).", "a film's r²SCAN+rVV10 single point in VASP, as a triplet (12 atoms): 935 s on 8 vCPUs (AMD EPYC).", "a molecule's r²SCAN+rVV10 relaxation in VASP, and its single points in the other functionals (2 atoms): 239 s on 16 vCPUs (AMD EPYC).", "a crystal's one-shot HSE06 single point in VASP, after one in r²SCAN+rVV10 (4 atoms): 320 s on 8 vCPUs (AMD EPYC).", "a crystal's one-shot HSE06 single point in VASP, after one in r²SCAN+rVV10 (16 atoms): 633 s on 16 vCPUs (AMD EPYC)."]}